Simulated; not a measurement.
{"formula": "Cs2NaNbF6", "space_group": "Fm-3m", "property": "magnetic ground state among collinear orders", "method": {"name": "r²SCAN", "program": "dft", "known_error": "On insulators without a U in our tests, it told rightly whether a magnet has a net moment or is an antiferromagnet in 124 of 135, missed measured ordered moments by 0.4 μB on average, and gave an order to 9 of 22 that really have none. Its competing phases and elements may have used any of our builds. Put on one zero, their energies agreed within 0.13 meV per atom in nine of ten, but about one magnetic run in fifty ended in another state."}, "notes": ["The moments are spins alone, and a site's is that within a sphere whose radius is about 0.4 of its atom's shortest bond. That holds only a third to three quarters of a 4d or 5d ion's spin."], "caution": "Some of these results are doubtful; see the notes after them.", "structure": {"cell": {"a": 8.883}, "sites": [["Cs", "8c", 0.25, 0.25, 0.25], ["Na", "4a", 0, 0, 0], ["Nb", "4b", 0.5, 0.5, 0.5], ["F", "24e", 0.2637, 0, 0]], "relaxed_in": "r²SCAN", "starting_structure": "a calculated one from the Alexandria database"}, "values": {"magnetic_order": "antiferromagnetic", "kind_of_order_is_decided_in_this_method": false, "net_moment_μB_per_formula_unit": 0.0, "site_moments_μB": {"Nb": [1.0, -1.0], "F": [0.03, -0.03]}, "list_of_orders_from_another_structure_or_filling": [{"order": "spins opposed in half of the Nb–Nb pairs at 6.27 Å", "energy_meV_per_magnetic_atom": -206}, {"order": "spins opposed in 7/12 of the Nb–Nb pairs at 6.27 Å", "energy_meV_per_magnetic_atom": -206}, {"order": "the ground state's order (spins opposed in 2/3 of the Nb–Nb pairs at 6.27 Å)", "energy_meV_per_magnetic_atom": -188}, {"order": "parallel spins", "energy_meV_per_magnetic_atom": 0}]}, "ground_state": {"method": "r²SCAN", "program": "dft", "energy_above_hull_meV_per_atom": 17}, "notes_on_the_results": {"notes": ["By their coarse meshes of k-points, the list's energies can be several meV off.", "The magnetic order is undecided, since the lowest states are too close to rank with confidence. One of them has a net moment of 2.0 μB per formula unit, and the values are for another. Spins are opposed in 2/3 of the Nb–Nb pairs at 6.28 Å and in none at 8.88 Å. The spins form alternating (100) layers, 4.4 Å apart. With its spins parallel, the net moment is 2.00 μB per formula unit, which counts the spin outside the spheres too.", "This is the lowest state found from nine collinear starts. The list's distances and energies, per Nb, are from rougher runs with fewer k-points, on the structure to which parallel spins first relaxed. With the two compared states relaxed and with the full k-points, this state lies 0.6 meV per Nb below parallel spins. The order that is lowest in the list ends 24 meV per Nb above this one. The list leaves out the state without moments, which lies at +1061. In the list, the state at 0 is a metal.", "The starting structure's symmetry leaves electrons in a partly filled degenerate level, which this order's lower symmetry splits. Parallel spins weren't found with the same distortion, so the small difference between the two may hold more than a coupling of the spins.", "In its magnetic order, a distortion strains the crystal by up to 1.4% and shifts atoms by up to 0.03 Å, which is averaged out in the structure that is given. Before that averaging, Nb has 6 F (4 at 2.07 and 2 at 2.16 Å).", "The list is from before parallel spins gained 250 meV per Nb, so its differences hold much of that gain, and aren't couplings of the spins.", "Without a U, the gap in r²SCAN of a compound with moments on an open d shell can be several times too narrow."]}}